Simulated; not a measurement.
{"formula": "LuAlO3", "space_group": "Pnma", "property": "Seebeck coefficient against doping and temperature", "of": {"carriers": "electrons"}, "method": {"name": "Boltzmann equation at a constant relaxation time, on r²SCAN's bands with spin–orbit coupling", "program": "The DFT code and BoltzTraP2 26.3.1"}, "notes": ["BoltzTraP2 interpolated the bands from 87 k-points that symmetry leaves distinct, and misses further points near the edges by about 2 meV.", "Each mass is that of one parabolic band with as many electrons and the same conductivity or Seebeck coefficient.", "The values without an axis are for grains of all orientations side by side.", "While one sign of carrier conducts, the coefficient depends on how the relaxation time changes with energy, and not on its length. The second set of values has scattering in proportion to the density of states, which in doped crystals missed measurements by more, nearly always falling short, and sometimes had the wrong sign.", "Doping only moves the Fermi level in the static crystal's bands, which is crude at 10²¹ per cm³. Phonon drag and polarons are left out, and whether the crystal can be so doped or so heated isn't calculated.", "The remaining notes are on the crystal's structure and ground state.", "The gap in r²SCAN is typically 20 to 30% too narrow, by our tests."], "caution": "Some of these results are doubtful; see the notes after them.", "structure": {"cell": {"a": 5.33, "b": 7.307, "c": 5.094}, "sites": [["Lu", "4c", 0.0632, 0.25, 0.484], ["Al", "4a", 0, 0, 0], ["O", "4c", 0.471, 0.25, 0.5971], ["O", "8d", 0.2007, 0.5504, 0.6992]], "relaxed_in": "r²SCAN", "starting_structure": "a calculated one from the Materials Project"}, "values": {"net_doping_per_cm3": [1e+18, 1e+19, 1e+20, 1e+21], "seebeck_coefficient_microvolt_per_K": {"300 K": [-510, -322, -177, -67], "600 K": [-670, -473, -284, -129], "900 K": [-747, -549, -354, -178]}, "seebeck_coefficient_with_scattering_by_density_of_states_microvolt_per_K": {"300 K": [-373, -182, -30, -9], "600 K": [-522, -326, -141, -30], "900 K": [-611, -414, -221, -68]}, "seebeck_coefficient_by_axis_microvolt_per_K": {"a": {"300 K": [-523, -336, -194, -92], "600 K": [-704, -507, -319, -161], "900 K": [-780, -582, -387, -205]}, "b": {"300 K": [-504, -317, -171, -49], "600 K": [-650, -453, -263, -96], "900 K": [-716, -518, -323, -143]}, "c": {"300 K": [-501, -313, -162, -38], "600 K": [-640, -442, -253, -93], "900 K": [-712, -514, -319, -144]}}, "conductivity_over_relaxation_time_1e18_per_ohm_m_s": {"300 K": [0.032, 0.31, 2.4, 14], "600 K": [0.018, 0.18, 1.7, 12], "900 K": [0.013, 0.13, 1.3, 10]}, "conductivity_over_relaxation_time_by_axis_1e18_per_ohm_m_s": {"a": {"300 K": [0.033, 0.32, 2.7, 20], "600 K": [0.023, 0.23, 2.2, 19], "900 K": [0.019, 0.19, 1.9, 18]}, "b": {"300 K": [0.03, 0.29, 2.2, 12], "600 K": [0.016, 0.15, 1.4, 9.2], "900 K": [0.0098, 0.097, 0.94, 7.0]}, "c": {"300 K": [0.033, 0.32, 2.4, 11], "600 K": [0.016, 0.16, 1.4, 8.5], "900 K": [0.0097, 0.096, 0.92, 6.7]}}, "fermi_level_above_the_conduction_band_bottom_eV": {"300 K": [-0.08, -0.01, 0.06, 0.17], "600 K": [-0.25, -0.13, -0.01, 0.14], "900 K": [-0.46, -0.28, -0.1, 0.1]}, "conductivity_mass_in_electron_masses": {"300 K": [0.87, 0.91, 1.2, 2.0], "600 K": [1.6, 1.6, 1.7, 2.3], "900 K": [2.2, 2.2, 2.3, 2.7]}, "seebeck_mass_in_electron_masses": {"300 K": [1.1, 1.2, 1.7, 2.3], "600 K": [2.0, 2.0, 2.1, 2.5], "900 K": [2.4, 2.4, 2.4, 2.6]}, "highest_power_factor_over_relaxation_time_1e10_W_per_m_K2_s": {"300 K": 8.6, "600 K": 21, "900 K": 33}, "doping_at_that_power_factor_per_cm3": {"300 K": 3e+20, "600 K": 7e+20, "900 K": 1e+21}, "seebeck_coefficient_at_that_power_factor_microvolt_per_K": {"300 K": -127, "600 K": -149, "900 K": -178}, "gap_of_these_bands_eV": 6.72}, "ground_state": {"method": "r²SCAN", "program": "dft", "energy_above_hull_meV_per_atom": 8, "magnetic_order": "none"}, "notes_on_the_results": {"notes": ["The bands have a gap of 6.72 eV, against a gap of 6.77 eV without spin–orbit coupling.", "Within 0.3 eV of their bottom, the conduction bands have minima at Γ (one valley) and at a point near k = (0, 0, 0.31) (2 valleys, 0.06 eV higher). Here k is in the reciprocal axes of the conventional cell. Valleys with a barrier of under 15 meV between them count as one.", "The highest power factor is sought among the dopings of 10¹⁷ to 10²¹ per cm³ that give the coefficient the carriers' own sign, and leave the Fermi level within 0.5 eV of the gap. At 900 K it is still rising at one of those limits.", "The remaining notes are on the crystal's structure and ground state.", "Learned potentials relaxed some other structures of this formula and put them higher, and DFT didn't calculate them, so one may still be lower."], "on_the_method": {"known_error": "In our only tests with gaps over 1 eV in r²SCAN, on three oxides and TiCoSb, whose gaps reach 2.2 eV, it fell short of all 14 measured coefficients, typically by a third."}}, "run_times": {"this_property": ["r²SCAN+SOC single point with band energies, 3 runs (20 atoms, 54 k-points): from 10 s (bands at 4 k-points) to 26 s (bands at 62 k-points) on 16 vCPUs (AMD EPYC), summing to 60 s.", "BoltzTraP2, band interpolation and Boltzmann transport (20 atoms, 34 bands, 87 irreducible k-points): 9 s on 4 vCPUs (AMD EPYC).", "BoltzTraP2, band interpolation and search for valleys (20 atoms, 34 bands, 87 irreducible k-points): 2 s on 4 vCPUs (AMD EPYC).", "Together these used 17 vCPU-minutes."]}}